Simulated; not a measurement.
{"formula": "Sc4TaIr5", "space_group": "P4/mmm", "property": "electric field gradients and quadrupole couplings", "method": {"name": "r²SCAN", "program": "our DFT code", "known_error": "In our tests on 74 crystals, none a known magnet or with a U, 83 quadrupole couplings lay typically 10% from the measured ones, but small ones can be far off, and in four salts with nearly degenerate d orbitals Fe's Mössbauer splittings were mostly 1.6 to 3 times too large."}, "notes": ["The gradients are for atoms at rest. Vzz is the tensor's principal value of largest size. A coupling is the size of eQVzz/h, for the isotope's tabulated quadrupole moment Q (Stone, IAEA, INDC(NDS)-0833, 2021). A site's number counts its element's sites in the structure's order. The gradients are calculated with harder PAW data than usual, which can change the gradients at elements other than Ir by about a tenth.", "Spin–orbit coupling is left out, which can move the gradients at and beside Ta and Ir. In our tests it moved some heavy elements' by next to nothing, and Bi's in Bi₂Se₃ by over half.", "The gradients are those of the magnetic state, whose order, uneven filling of the orbitals or slight distortion can give a site a gradient or an asymmetry that the structure's symmetry forbids. Where it makes a site's atoms differ, the largest is given. An NQR line leaves out the hyperfine field of that order, which would split it."], "caution": "Some of these results are doubtful; see the notes after them.", "values": {"sites": {"Sc1": {"Vzz_1e21_V_per_m2": 0.49, "asymmetry": 0.0, "isotope": "45Sc", "quadrupole_coupling_size_MHz": 2.58, "highest_NQR_line_MHz": 0.553}, "Sc2": {"Vzz_1e21_V_per_m2": 0.45, "asymmetry": 0.0, "isotope": "45Sc", "quadrupole_coupling_size_MHz": 2.4, "highest_NQR_line_MHz": 0.515}, "Ta": {"Vzz_1e21_V_per_m2": 3.09, "asymmetry": 0.0, "isotope": "181Ta", "quadrupole_coupling_size_MHz": 237, "highest_NQR_line_MHz": 50.8}}}, "structure": {"cell": {"a": 3.253, "c": 15.684}, "sites": [["Sc", "2g", 0, 0, 0.2007], ["Sc", "2g", 0, 0, 0.3998], ["Ta", "1a", 0, 0, 0], ["Ir", "1d", 0.5, 0.5, 0.5], ["Ir", "2h", 0.5, 0.5, 0.0942], ["Ir", "2h", 0.5, 0.5, 0.2983]], "relaxed_in": "r²SCAN", "starting_structure": "a calculated one from the Alexandria database"}, "ground_state": {"method": "r²SCAN", "program": "our DFT code", "energy_above_hull_meV_per_atom": 69, "magnetic_order": "ferrimagnetic", "kind_of_order_is_decided_in_this_method": false}, "notes_on_the_results": {"notes": ["At Ir3, a coarser mesh of k-points changes the gradient by 6%.", "By Löwdin's projections, Ir1's d orbitals hold 8.12 electrons, and dxy + dx²−y² − (dxz + dyz)/2 − dz² is +0.03, with z along the axis of Vzz; Ir2's d orbitals hold 8.02 electrons, and dxy + dx²−y² − (dxz + dyz)/2 − dz² is +0.06, with z along the axis of Vzz; Ir3's d orbitals hold 8.12 electrons, and dxy + dx²−y² − (dxz + dyz)/2 − dz² is +0.04, with z along the axis of Vzz. These counts move charge from anions to cations, so they compare only between sites with like neighbours, and to about 0.03 electron. A positive imbalance makes Vzz more positive, but uneven p orbitals, which aren't counted, often outweigh it.", "The gradient at Ir1, Ir2 and Ir3 is less sure than the known error says. In our repeats of gradients over 0.3 × 10²¹ V/m² that passed our other checks, our DFT code's and VASP's sizes differed by over a quarter at 17 of 48 sites of Ni and 12 of 44 of Ir, against 4% of all others.", "At Sc1, Sc2 and Ta, a coarser mesh of k-points may change the gradient by up to a quarter, or by 0.04 × 10²¹ V/m² where it is small.", "The remaining notes are on the crystal's structure and ground state.", "DFT often gives a metal weak moments that the real one lacks, so this one's may not be real."]}, "run_times": {"this_property": ["Our DFT code, r²SCAN single point with electric field gradients, 2 runs (10 atoms, spin-polarised, 800 eV cutoff): 2.6 min (1,176 k-points) and 3.5 min (2,400 k-points) on 16 vCPUs (AMD EPYC).", "Our DFT code, r²SCAN single point (10 atoms, 512 k-points, spin-polarised): 84 s on 4 vCPUs (AMD EPYC).", "Together these used 1.7 vCPU-hours."]}}